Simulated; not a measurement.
{"formula": "Mg2RhIn2", "space_group": "I4_1/amd", "property": "plasma frequency and Fermi velocity", "method": {"name": "r²SCAN", "program": "The DFT code and BoltzTraP2 26.3.1", "known_error": "In our tests on 28 metals, its plasma frequencies missed the measured ones by 13% in the median and were mostly too high, most of all in the magnets Fe and FeSn, at 1.7 and 2.6 times the measured."}, "notes": ["BoltzTraP2 interpolated the bands from 638 irreducible k-points. The sums over the Fermi surface are at 300 K, without spin–orbit coupling. The plasma frequency is Drude's, unscreened. All electrons are taken to have one mean free path λ, which isn't calculated. Correlations that make electrons heavier are left out."], "values": {"plasma_frequency_eV": 5.8, "rms_fermi_velocity_1e5_m_per_s": 7.9, "resistivity_times_mean_free_path_1e-16_ohm_m2": 12.3, "lowest_plasma_frequency_eV": 4.43, "highest_plasma_frequency_eV": 6.38, "resistivity_times_mean_free_path_along_best_axis_1e-16_ohm_m2": 10.5, "resistivity_times_mean_free_path_along_worst_axis_1e-16_ohm_m2": 18.5}, "structure": {"origin_choice": 2, "cell": {"a": 4.534, "c": 20.536}, "sites": [["Mg", "8e", 0, 0.25, 0.1934], ["Rh", "4a", 0, 0.75, 0.125], ["In", "8e", 0, 0.25, 0.0511]], "relaxed_in": "r²SCAN", "starting_structure": "a calculated one from the Alexandria database"}, "ground_state": {"method": "r²SCAN", "program": "dft", "energy_above_hull_meV_per_atom": 91, "magnetic_order": "none"}, "notes_on_the_results": {"notes": ["The plasma frequency is 6.38 eV in the ab plane and 4.43 along c, with a root mean square of 5.80. On their own k-mesh, these sums have 0.44 states per eV and atom at the Fermi level.", "The resistivity times λ is 10.5 × 10⁻¹⁶ Ω m² in the ab plane and 18.5 along c, with a harmonic mean of 12.3."]}, "run_times": {"this_property": ["r²SCAN single point with band energies (10 atoms, 243 k-points, bands at 48 k-points): 19 s on 4 vCPUs (Intel Xeon).", "r²SCAN single point with band energies, 6 runs (10 atoms, 243 k-points): from 5 s (bands at 108 k-points) to 33 s (bands at 638 k-points) on 16 vCPUs, summing to 2.0 min.", "BoltzTraP2, band interpolation and Boltzmann transport, 4 runs (10 atoms): from 9 s (6 bands, 48 irreducible k-points) to 20 s (7 bands, 638 irreducible k-points) on 4 vCPUs (AMD EPYC), summing to 51 s.", "Together these used 37 vCPU-minutes."]}}